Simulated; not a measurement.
{"formula": "Li4ZnN3H3", "space_group": "Imm2", "property": "band gap", "method": {"name": "HSE06, without phonons or spin–orbit coupling, but for the values that name the coupling", "program": "dft", "known_error": "In our tests on 150 semiconductors to which it gave 1 to 4 eV, HSE06 missed the measured gap by 0.3 eV on average, and was up to about 1 eV too narrow in ionic ones."}, "values": {"band_gap_eV": 3.49, "gap_type": "direct", "valence_top_at": "Γ", "conduction_bottom_at": "Γ", "least_direct_gap_eV": 3.49, "band_gap_with_spin_orbit_eV": 3.49}, "structure": {"cell": {"a": 3.59, "b": 10.448, "c": 4.697}, "sites": [["Li", "4d", 0, 0.3183, 0], ["Li", "4d", 0, 0.333, 0.4986], ["Zn", "2a", 0, 0, 0.0342], ["N", "2b", 0, 0.5, 0.7332], ["N", "4d", 0, 0.165, 0.761], ["H", "2b", 0, 0.5, 0.9504], ["H", "4d", 0, 0.1052, 0.5879]], "relaxed_in": "r²SCAN", "starting_structure": "a calculated one, made by putting other elements into a structure from the Materials Project or the Crystallography Open Database and relaxing it with the learned potential PET-OMat"}, "ground_state": {"method": "r²SCAN", "program": "dft", "energy_above_hull_meV_per_atom": 1, "band_gap_eV": 2.63, "magnetic_order": "none"}, "notes_on_the_results": {"notes": ["Spin–orbit coupling doesn't change the gap in r²SCAN on this structure, and so is taken not to change HSE06's."]}, "run_times": {"this_property": ["HSE06 single point with band energies (11 atoms, 135 k-points, bands at 1 k-point): 12 s on 16 vCPUs (Intel Xeon).", "r²SCAN+SOC single point with band energies (11 atoms, 120 k-points, with a search for the band edges over many further k-points): 10 s on 16 vCPUs (Intel Xeon).", "Together these used 5.9 vCPU-minutes.", "Of these, the runs added for a study of the band edges with spin–orbit coupling (methods run: r²SCAN+SOC) used 2.7 vCPU-minutes.", "A calculation may also rest on runs that weren't added for it."]}}